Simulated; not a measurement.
{"title": "The residual resistivity of Cu (fcc) with Zr on sites of Cu, 5.8 for each 100 of all its sites", "composition, at.%": {"Cu": 94.2, "Zr": 5.8}, "the perfect crystal": "Cu (fcc), Fm-3m (225)", "series": ["The residual resistivity of Cu (fcc) with Zr on sites of Cu", "The residual resistivity of Cu (fcc) with defects, about 6 for each 100 of all the crystal's sites", "The residual resistivity of metals with Zr on sites of the host, about 6 for each 100 of all the crystal's sites"], "method": "The Kubo–Greenwood formula, summed by our own script on the levels and velocities of plane-wave PAW DFT in VASP 6.6.1, in r²SCAN, PBEsol and LDA, all on structures that PBEsol relaxed at 400 eV on 2×2×2 k-points. Each method has one self-consistent run on each cell, on 8 other inequivalent k-points, at 400 eV, with a Gaussian smearing of 0.1 eV and the PBE PAW datasets Cu and Zr_sv. The runs have no spin, and no moments were tried. A periodic cell conducts perfectly by itself, so each one's conductivity, as a mean over directions, was summed with an added scattering rate η of 0.1 to 0.5 eV (a Lorentzian's half width), and fitted to 1/(ρ + aη) + cη. The result is the cells' mean ρ, and the extrapolation is our own. The atoms are at rest, so it leaves out phonons, as well as grain boundaries, surfaces, spin–orbit coupling and localisation beyond the cell.", "structures found by": "Three supercells of different shapes each had 208 Cu sites. In each, 12 random Cu atoms were replaced by Zr. Each cell was shaken and relaxed on the learned potential PET-MAD, and PBEsol then relaxed its atoms and its cell. The disorder is frozen in, and wasn't annealed. We didn't calculate whether the crystal would hold so much, or would hold it in this form, so a real film may instead have other defects, clusters or a second phase.", "our tests": "We compared about 680 of our results with about 3 defects for each 100 sites, in PBEsol, with the dilute limit by another method and program, which they needn't match exactly. In hosts with ample carriers, about 530 defects with no spin gave a median of 0.99 times that limit, with four fifths between 0.78 and 1.22 times, and all between 0.3 and 2.5. Another 70 weak scatterers, whose limit is under 5 µΩ·cm, gave 0.8 to 2.3 times, and 34 that were run with spin 0.2 to 1.9. In semimetals and other hosts with few carriers, 46 gave 0.1 to 3.3 times. That leaves out the cases that we call unresolved and ten whose guests lay in another place, and no larger amount was compared. The functionals share these errors, so their spread is no bound on them.", "lab check": "This method narrowly passed its lab check on crystals. r²SCAN (or PBEsol, for three with moments) was off by a factor of 1.32 on average, where our limit for passing is 1.35, against the measured residual resistivities of 21 crystals with 2 to 26% of vacancies or solutes. It gave 0.6 to 1.3 times the measured value, but 3.5 times for one nitride whose perfect crystal is unstable. It put in the right order all ten pairs that differ only in amount, and whose measured values differ by over 20%. None had interstitials or exchanged atoms, and none was of NiAl, TiN, Ru, Mo, Rh or Ir.", "results": {"r²SCAN": {"the residual resistivity, in µΩ·cm": 66.7, "the same from each cell alone, µΩ·cm": [70.3, 64.7, 64.9], "the same from η of 0.2 to 0.6 eV, µΩ·cm": 68.6, "the same for the perfect crystal, which should give zero, µΩ·cm": 0.0, "states at the Fermi level, per eV and atom": 0.36, "the perfect crystal's states there": 0.29}, "PBEsol": {"the residual resistivity, in µΩ·cm": 67.1, "the same from each cell alone, µΩ·cm": [70.5, 65.2, 65.7], "the same from η of 0.2 to 0.6 eV, µΩ·cm": 68.9, "the same for the perfect crystal, which should give zero, µΩ·cm": 0.0, "states at the Fermi level, per eV and atom": 0.38, "the perfect crystal's states there": 0.31}, "LDA": {"the residual resistivity, in µΩ·cm": 67.2, "the same from each cell alone, µΩ·cm": [70.6, 65.2, 65.6], "the same from η of 0.2 to 0.6 eV, µΩ·cm": 69.0, "the same for the perfect crystal, which should give zero, µΩ·cm": 0.0, "states at the Fermi level, per eV and atom": 0.38, "the perfect crystal's states there": 0.31}}, "the methods' range, as % of their mean": 1, "the resistivity over the number of defects for each 100 of all the sites, µΩ·cm": {"r²SCAN": 12, "PBEsol": 12, "LDA": 12}, "each element's rough share of the states at the Fermi level within the atoms' spheres, in r²SCAN, %": {"Cu": 84, "Zr": 16}, "the relaxed cells, in PBEsol": {"density, g/cm³": 9.06, "the perfect crystal's density, g/cm³": 9.37, "swelling over the perfect crystal with as many sites, % by volume (unsure by 0.5 points or more)": 6.0, "the largest principal strain of any cell against the perfect crystal, at equal volumes, % (unsure by up to 2 points)": 0.5, "rms move of the atoms from their sites, Å": 0.13, "shortest and typical distance from an atom of the first element to the nearest of the second, Å": {"Zr–Zr": [2.8, 3.34], "Zr–Cu": [2.53, 2.59], "Cu–Cu": [2.34, 2.47]}}, "the first cell": {"vectors, Å": [[3.641, -9.049, 9.063], [3.642, -7.231, -10.868], [12.756, 5.432, -0.002]], "atoms, Å": [["Cu", 16.4, -3.63, -9.03], ["Cu", 16.39, -5.43, -7.28], ["Cu", 16.42, -7.2, -5.51], ["Cu", 14.72, -10.9, -3.64], ["Cu", 16.46, -8.96, -3.71], ["Cu", 18.23, -7.2, -3.71], ["Cu", 14.61, -12.74, -1.84], ["Cu", 18.31, -8.94, -1.84], ["Cu", 11.02, -5.44, -9.07], ["Cu", 12.77, -3.69, -9.02], ["Cu", 14.66, -1.86, -8.94], ["Cu", 8.99, -8.96, -7.39], ["Cu", 11.0, -7.3, -7.3], ["Cu", 12.79, -5.52, -7.23], ["Cu", 14.54, -3.69, -7.27], ["Cu", 9.09, -10.85, -5.38], ["Cu", 10.9, -9.01, -5.32], ["Cu", 12.74, -7.28, -5.41], ["Cu", 14.57, -5.47, -5.46], ["Cu", 16.35, -3.68, -5.51], ["Cu", 9.07, -12.74, -3.64], ["Cu", 10.82, -10.88, -3.5], ["Cu", 12.73, -8.94, -3.54], ["Cu", 14.56, -7.21, -3.62], ["Cu", 16.36, -5.5, -3.66], ["Cu", 9.0, -14.53, -1.85], ["Cu", 10.87, -12.81, -1.89], ["Cu", 12.86, -10.87, -1.97], ["Cu", 14.57, -9.0, -1.91], ["Cu", 16.49, -7.25, -1.87], ["Cu", 14.54, -10.77, -0.08], ["Cu", 16.57, -9.01, 0.12], ["Cu", 18.27, -7.21, 0.07], ["Cu", 5.35, -7.24, -9.1], ["Cu", 7.22, -5.47, -9.19], ["Cu", 9.18, -3.64, -9.19], ["Cu", 5.45, -9.02, -7.23], ["Cu", 7.18, -7.11, -7.35], ["Cu", 9.24, -5.39, -7.39], ["Cu", 11.03, -3.68, -7.24], ["Cu", 12.74, -1.84, -7.3], ["Cu", 14.65, 0.02, -7.15], ["Cu", 5.48, -10.95, -5.59], ["Cu", 7.29, -9.13, -5.57], ["Cu", 11.05, -5.4, -5.46], ["Cu", 12.83, -3.64, -5.45], ["Cu", 14.56, -1.86, -5.5], ["Cu", 7.28, -10.99, -3.71], ["Cu", 8.97, -9.04, -3.58], ["Cu", 10.94, -7.09, -3.61], ["Cu", 12.8, -5.39, -3.64], ["Cu", 14.63, -3.63, -3.68], ["Cu", 7.26, -12.67, -1.86], ["Cu", 8.91, -10.88, -1.91], ["Cu", 10.86, -8.9, -1.95], ["Cu", 12.73, -7.12, -1.83], ["Cu", 14.61, -5.36, -1.87], ["Cu", 16.4, -3.66, -1.76], ["Cu", 7.18, -14.5, 0.0], ["Cu", 8.96, -12.77, -0.09], ["Cu", 12.72, -8.99, -0.11], ["Cu", 16.51, -5.35, 0.03], ["Cu", 14.7, -8.99, 1.9], ["Cu", 16.54, -7.14, 1.91], ["Cu", 3.61, -7.31, -7.2], ["Cu", 5.26, -5.51, -7.32], ["Cu", 5.46, -7.23, -5.47], ["Cu", 7.06, -5.48, -5.28], ["Cu", 9.17, -3.79, -5.35], ["Cu", 11.13, -1.86, -5.35], ["Cu", 12.77, 0.03, -5.48], ["Cu", 7.25, -7.14, -3.44], ["Cu", 9.08, -5.36, -3.47], ["Cu", 10.97, -3.69, -3.59], ["Cu", 12.77, -1.94, -3.55], ["Cu", 5.52, -10.92, -1.74], ["Cu", 7.31, -9.04, -1.73], ["Cu", 9.1, -7.18, -1.8], ["Cu", 10.94, -5.43, -1.76], ["Cu", 12.75, -3.68, -1.79], ["Cu", 14.58, -1.97, -1.77], ["Cu", 7.35, -10.85, 0.05], ["Cu", 9.03, -8.9, 0.02], ["Cu", 10.94, -7.25, 0.01], ["Cu", 12.7, -5.39, 0.05], ["Cu", 14.57, -3.7, 0.06], ["Cu", 7.33, -12.62, 1.84], ["Cu", 9.04, -10.76, 1.9], ["Cu", 10.86, -8.99, 1.89], ["Cu", 12.71, -7.28, 1.86], ["Cu", 14.59, -5.36, 1.91], ["Cu", 16.43, -3.64, 1.84], ["Cu", 12.79, -8.93, 3.74], ["Cu", 14.61, -7.19, 3.6], ["Cu", 16.43, -5.37, 3.64], ["Cu", 3.69, -5.43, -5.44], ["Cu", 5.3, -3.56, -5.29], ["Cu", 7.21, -1.73, -5.3], ["Cu", 3.64, -7.28, -3.62], ["Cu", 5.37, -5.43, -3.55], ["Cu", 7.25, -3.65, -3.67], ["Cu", 9.21, -1.84, -3.75], ["Cu", 11.02, -0.01, -3.67], ["Cu", 12.71, 1.91, -3.66], ["Cu", 5.43, -7.21, -1.73], ["Cu", 7.24, -5.31, -1.74], ["Cu", 9.17, -3.64, -1.75], ["Cu", 10.9, -1.85, -1.83], ["Cu", 12.63, -0.03, -1.79], ["Cu", 5.54, -9.04, -0.01], ["Cu", 7.24, -7.18, -0.04], ["Cu", 9.11, -5.45, 0.03], ["Cu", 10.91, -3.64, 0.01], ["Cu", 12.68, -1.92, 0.02], ["Cu", 5.53, -10.78, 1.81], ["Cu", 7.28, -8.96, 1.82], ["Cu", 9.09, -7.22, 1.81], ["Cu", 10.94, -5.45, 1.81], ["Cu", 12.74, -3.65, 1.84], ["Cu", 14.55, -1.94, 1.86], ["Cu", 7.25, -10.76, 3.64], ["Cu", 9.07, -8.96, 3.67], ["Cu", 10.93, -7.21, 3.64], ["Cu", 12.76, -5.45, 3.63], ["Cu", 14.55, -3.63, 3.68], ["Cu", 12.87, -7.23, 5.45], ["Cu", 14.57, -5.4, 5.41], ["Cu", 16.41, -3.62, 5.39], ["Cu", 5.55, -12.56, 3.63], ["Cu", 3.64, -3.52, -3.52], ["Cu", 5.38, -1.7, -3.62], ["Cu", 7.31, 0.13, -3.65], ["Cu", 3.7, -5.46, -1.76], ["Cu", 5.4, -3.6, -1.76], ["Cu", 9.25, 0.06, -1.83], ["Cu", 11.01, 1.84, -1.83], ["Cu", 12.73, 3.68, -1.83], ["Cu", 3.67, -7.35, 0.05], ["Cu", 5.41, -5.41, 0.05], ["Cu", 7.3, -3.65, 0.13], ["Cu", 9.21, -1.78, 0.07], ["Cu", 10.97, -0.01, 0.03], ["Cu", 12.72, 1.84, 0.03], ["Cu", 5.45, -7.27, 1.8], ["Cu", 7.25, -5.54, 1.77], ["Cu", 9.2, -3.63, 1.8], ["Cu", 10.98, -1.83, 1.84], ["Cu", 12.68, -0.02, 1.88], ["Cu", 5.47, -9.01, 3.61], ["Cu", 7.27, -7.21, 3.64], ["Cu", 9.14, -5.5, 3.58], ["Cu", 10.97, -3.65, 3.6], ["Cu", 12.76, -1.83, 3.64], ["Cu", 14.58, -0.05, 3.51], ["Cu", 5.46, -10.81, 5.43], ["Cu", 7.25, -9.0, 5.43], ["Cu", 9.09, -7.18, 5.46], ["Cu", 11.04, -5.53, 5.45], ["Cu", 12.74, -3.61, 5.41], ["Cu", 14.58, -1.78, 5.39], ["Cu", 10.99, -7.27, 7.24], ["Cu", 12.84, -5.48, 7.21], ["Cu", 14.63, -3.59, 7.13], ["Cu", 1.75, -3.47, -1.79], ["Cu", 3.63, -1.73, -1.8], ["Cu", 5.42, 0.09, -1.82], ["Cu", 3.6, -3.51, -0.04], ["Cu", 5.4, -1.71, 0.03], ["Cu", 7.35, 0.13, 0.0], ["Cu", 9.19, 1.83, -0.02], ["Cu", 11.0, 3.55, 0.02], ["Cu", 3.69, -5.47, 1.85], ["Cu", 5.34, -3.58, 1.68], ["Cu", 7.3, -1.69, 1.66], ["Cu", 9.19, 0.02, 1.79], ["Cu", 10.94, 1.78, 1.83], ["Cu", 3.6, -7.3, 3.61], ["Cu", 5.41, -5.54, 3.63], ["Cu", 9.2, -1.78, 3.59], ["Cu", 10.94, -0.01, 3.64], ["Cu", 5.41, -7.29, 5.43], ["Cu", 7.21, -5.51, 5.5], ["Cu", 11.0, -1.73, 5.45], ["Cu", 5.41, -9.06, 7.24], ["Cu", 7.21, -7.31, 7.24], ["Cu", 9.11, -5.59, 7.36], ["Cu", 1.75, -1.77, 0.03], ["Cu", 3.57, -0.01, -0.02], ["Cu", 5.46, 1.72, 0.02], ["Cu", 1.83, -3.55, 1.87], ["Cu", 3.55, -1.75, 1.8], ["Cu", 5.45, 0.05, 1.81], ["Cu", 3.7, -3.66, 3.57], ["Cu", 3.65, -5.47, 5.36], ["Cu", 3.62, -7.24, 7.19], ["Cu", 19.94, -10.85, -1.84], ["Zr", 16.52, -10.82, -1.79], ["Zr", 9.03, -7.14, -5.45], ["Zr", 10.81, -10.81, -0.2], ["Zr", 14.66, -7.18, 0.02], ["Zr", 12.86, -10.8, 1.94], ["Zr", 7.15, -3.78, -7.16], ["Zr", 5.52, -9.11, -3.65], ["Zr", 14.55, 0.02, -3.58], ["Zr", 14.56, -0.03, 0.02], ["Zr", 7.33, -1.78, -1.81], ["Zr", 7.17, -3.58, 3.52], ["Zr", 9.16, -3.68, 5.57]]}, "run_times": ["relaxations with the learned potential PET-MAD, and not DFT, 4 runs (208 atoms): 42 to 59 s each on 4 vCPUs (AMD EPYC).", "PBEsol relaxation, in VASP, 4 runs (208 atoms): 903 to 5,994 s each on 32 vCPUs (AMD EPYC, Intel Xeon).", "r²SCAN single point with optical matrix elements, in VASP, 6 runs (208 atoms): 2,275 to 7,978 s each on 32 vCPUs (AMD EPYC, Intel Xeon).", "PBEsol single point with optical matrix elements, in VASP, 6 runs (208 atoms): 2,152 to 8,011 s each on 32 vCPUs (AMD EPYC, Intel Xeon).", "LDA single point with optical matrix elements, in VASP, 6 runs (208 atoms): 2,284 to 4,910 s each on 32 vCPUs (AMD EPYC, Intel Xeon)."]}